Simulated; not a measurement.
{"formula": "Co2PdPt2", "space_group": "C2/m", "property": "band gap", "method": {"name": "HSE06, without phonons or spin–orbit coupling", "program": "dft", "known_error": "In our tests HSE06 closed several narrow gaps, of up to 0.3 eV, and an optical one of 0.75 eV. A zero can also be false where the real crystal has a lower symmetry."}, "notes": ["The remaining notes are on the crystal's structure and ground state.", "r²SCAN puts the magnetic metals Cr, Fe and Co too low in energy beside many of their compounds, so one that has been made can seem unstable, most of all where that element is among its competing phases.", "r²SCAN can give a metal moments that are too large, or that the real one lacks, and can choose the wrong order."], "values": {"band_gap_eV": 0.0}, "structure": {"cell": {"a": 8.491, "b": 3.885, "c": 5.957, "beta": 135.42}, "sites": [["Co", "4i", 0.4064, 0, 0.21], ["Pd", "2a", 0, 0, 0], ["Pt", "4i", 0.2019, 0, 0.6143]], "relaxed_in": "r²SCAN", "starting_structure": "a calculated one from the Alexandria database"}, "ground_state": {"method": "r²SCAN", "program": "dft", "energy_above_hull_meV_per_atom": 51, "band_gap_eV": 0.0, "band_gap_with_spin_orbit_eV": 0.0, "magnetic_order": "ferromagnetic"}, "notes_on_the_results": {"notes": ["Neither spin has a gap at the Fermi level in HSE06."]}, "run_times": {"this_property": ["HSE06 single point with band energies (5 atoms, 245 k-points, bands at 16 k-points, spin-polarised): 31 s on 16 vCPUs (Intel Xeon).", "HSE06 single point (5 atoms, 245 k-points, spin-polarised): 26 s on 16 vCPUs (Intel Xeon).", "Together these used 15 vCPU-minutes."]}}